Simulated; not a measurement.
{"formula": "HgCr2S4", "space_group": "Fd-3m", "property": "the electronic and static permittivities, Born charges and optical vibrations at Γ", "method": {"name": "the dielectric response, starting from the crystal as relaxed in r²SCAN+rVV10", "program": "our DFT code", "run_in": "r²SCAN+rVV10, with HSE06's ε∞", "as_run": ["Our DFT code calculated the vibrations at Γ and the Born charges in r²SCAN+rVV10, from the forces and the Berry phases with atoms moved, for the relaxed crystal, in its magnetic order. Perturbation theory here doesn't take that functional with spin, so the electronic permittivity is HSE06's, on the same structure. In our tests HSE06's electronic permittivity was 5% below the measured one in MnO, and 7 to 25% below PBEsol+U's in four oxides."], "by_quantity": ["birefringence: HSE06, on the structure from r²SCAN+rVV10, of the electrons alone, at long wavelengths; in size", "electronic permittivity: HSE06, on the structure from r²SCAN+rVV10", "refractive index: HSE06, on the structure from r²SCAN+rVV10, of the electrons alone, at long wavelengths"], "in_general": "Perturbation theory gives the electronic permittivity and, except in most magnets, the Born charges. Where it can't take the ground state's functional, another stands in. Harmonic vibrations give the ions' part. Against measurements, r²SCAN's electronic permittivity was typically 5% off (HSE06's 2%), at worst 31% high or 66% low, and the top frequency 3%. Across 120 crystals, r²SCAN's static permittivity was typically 4% off below 20, and 21% above. Our DFT code gives the electrons' response and force constants. A repeat uses VASP. Our own scripts take slopes where runs give only forces or Berry phases, impose symmetry and sum rules, find the modes, and apply Gonze and Lee's formulas."}, "notes": ["Our DFT code calculated the vibrations at Γ and the Born charges in r²SCAN+rVV10, from the forces and the Berry phases with atoms moved, for the relaxed crystal, in its magnetic order. Perturbation theory here doesn't take that functional with spin, so the electronic permittivity is HSE06's, on the same structure. In our tests HSE06's electronic permittivity was 5% below the measured one in MnO, and 7 to 25% below PBEsol+U's in four oxides."], "values": {"electronic_permittivity": "8.36 (in HSE06, on the structure from r²SCAN+rVV10)", "static_permittivity": 12.3, "refractive_index": "2.892 (in HSE06, on the structure from r²SCAN+rVV10)", "birefringence": "0 (in HSE06, on the structure from r²SCAN+rVV10)", "lowest_optical_vibration_at_Γ_in_cm⁻¹": "65 (in r²SCAN+rVV10)", "highest_vibration_at_Γ_without_the_longitudinal_shift_in_cm⁻¹": "389 (in r²SCAN+rVV10)", "highest_vibration_at_Γ_with_the_longitudinal_shift_in_cm⁻¹": 389}, "structure": {"origin_choice": 2, "cell": {"a": 10.253}, "sites": [["Hg", "8a", 0.125, 0.125, 0.125], ["Cr", "16d", 0.5, 0.5, 0.5], ["S", "32e", 0.2657, 0.2657, 0.2657]], "relaxed_in": "r²SCAN+rVV10", "starting_structure": "a calculated one from the Materials Project"}, "notes_on_the_results": {"notes": ["Electronic permittivity ε∞, with the ions held: 8.36. Well below the gap and above the vibrations, the mean gives a refractive index of 2.892.", "Born charges in e, as means over directions: Hg +2.63, Cr +2.25 (principal values +1.57, +1.57 and +3.60), S −1.78.", "Static permittivity, with the ions free and the cell held: 12.3. Of the 3.95 that the ions add to the mean, 1.73 comes from the vibration at 74 cm⁻¹ (kinetic energy 47% Hg, 28% S and 26% Cr), 1.62 from that at 324 cm⁻¹ (52% Cr and 48% S) and 0.37 from that at 365 cm⁻¹ (65% S and 35% Cr). The polar vibrations' mean frequency, weighted by what each adds and taken over inverse squares, is 108 cm⁻¹.", "Optical vibrations at Γ, without the longitudinal shift, in cm⁻¹: 65 (×3), 74* (×3), 130 (×3), 207 (×2), 237* (×3), 238 (×3), 256 (×2), 272 (×3), 300 (×2), 302 (×3), 306, 324* (×3), 338 (×3), 365* (×3), 383, 389. Those marked * are infrared-active. The lowest one's kinetic energy is 97% Hg, and the highest one's 100% S. With the field that a long polar wave brings, the polar vibrations reach 382 cm⁻¹ at most, so the highest frequency is still the 389 of one that isn't polar.", "For comparison, the crystal was relaxed again and calculated wholly in PBEsol, with a U of 2.8 eV on Cr, without dispersion forces. Its volume there is 0.4% smaller. That gives a mean electronic permittivity of 11.28 and a static one of 14.5, with the lowest vibration at 65 cm⁻¹."]}, "run_times": {"this_calculation": ["Our DFT code, r²SCAN+rVV10 finite-difference Γ-point phonons with their ground state (14 atoms, 5×5×5 k-mesh, spin-polarised): 2.6 min on 16 vCPUs (Intel Xeon).", "Our DFT code, r²SCAN+rVV10 single point with Berry-phase polarisation (14 atoms, 5×5×5 k-mesh, spin-polarised): 58 s on 4 vCPUs (Intel Xeon).", "Our DFT code, r²SCAN+rVV10 single point with Berry-phase polarisation, 4 runs (14 atoms, 5×5×5 k-mesh, spin-polarised): 40 to 52 s each on 16 vCPUs, summing to 3.0 min.", "Our DFT code, HSE06 single point (14 atoms, 3×3×3 k-mesh, spin-polarised): 19 s on 16 vCPUs (AMD EPYC).", "Our DFT code, HSE06 DFPT permittivity and Born charges with their ground state (14 atoms, 3×3×3 k-mesh, 6×6×6 k-mesh for the field's response in a reduced basis, 2×2×2 k-mesh for the exact exchange in that response, spin-polarised): 7.2 min on 32 vCPUs (AMD EPYC).", "Our DFT code, PBEsol+U single point, 14 runs (14 atoms, spin-polarised): from 6 s (3×3×3 k-mesh, light settings) to 25 s (4×4×4 k-mesh) on 4 vCPUs (Intel Xeon), summing to 3.1 min.", "Our DFT code, PBEsol+U search for the lowest filling of the orbitals, 2 runs (14 atoms, 2×2×2 k-mesh, spin-polarised, light settings): 4 to 6 s each on 4 vCPUs (Intel Xeon).", "Our DFT code, PBEsol+U relaxation (14 atoms, 4×4×4 k-mesh, spin-polarised, 5 steps): 15 s on 4 vCPUs (Intel Xeon).", "Our DFT code, PBEsol+U single point with band energies, 2 runs (14 atoms, 5×5×5 k-mesh, spin-polarised): 9 s (bands at 2 k-points) and 19 s (bands at 33 k-points) on 4 vCPUs (Intel Xeon).", "Our DFT code, PBEsol+U DFPT Γ-point phonons, permittivity and Born charges with their ground state (14 atoms, 5×5×5 k-mesh, 10×10×10 k-mesh for the field's response in a reduced basis, spin-polarised): 4.7 min on 16 vCPUs (AMD EPYC).", "Our DFT code, PBEsol+U DFPT permittivity and Born charges with their ground state (14 atoms, 8×8×8 k-mesh, 12×12×12 k-mesh for the field's response in a reduced basis, spin-polarised): 1.8 min on 32 vCPUs (AMD EPYC).", "Together these used 8.0 vCPU-hours."]}}